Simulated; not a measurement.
{"material": "amorphous Zn₀.₇Be₀.₃O₀.₆₁N₀.₂₆ on Ge", "family": "amorphous insulators on silicon, germanium and other cubic channels", "design": {"channel": "Ge", "host": "Zn", "guest": "Be", "share": 0.3, "nitrogen": 0.3}, "what": "band alignment of amorphous Zn₀.₇Be₀.₃O₀.₆₁N₀.₂₆ and Ge(001), as the mean of 10 stacks", "method": "A stack is periodic, with two abrupt interfaces on Ge(001), and has no native oxide, interlayer, hydrogen or fixed charge. The insulator has just enough extra anions to take the electrons of the faces' cut bonds. The insulator was melted and quenched between the faces by the learned potential PET-MAD, with every mass set to 25 u, under restraints that keep the channel whole, its back bonds free of anions, the anions apart and the film unpolarised. Then r²SCAN relaxed it for up to about eight steps at one k-point, with the channel's inner planes held, and lined up the two sides by the potentials at their atoms. The insulator's edges are medians over 6 cells of the glass alone, which PET-MAD quenched and r²SCAN relaxed. They are from PBE0 with 1/ε∞ of exact exchange, in one snapshot of PET-MAD's zero-point and 300 K vibrations. The channel's edges are HSE06's at r²SCAN's lattice, with the valence edge raised as spin–orbit coupling raises r²SCAN's. The code is our DFT code, but for the channel's lattice and spin–orbit shift and the glass's ε∞, which are VASP's. The optical permittivity is from r²SCAN in VASP.", "check_against_measurements": {"summary": "This method failed its check, against internal photoemission from one group on 12 channels and photoemission from seven groups on silicon. Between channels, a change in the insulator's conduction edge over the channel's valence edge was 0.68 eV off (root mean square), where 0.5 was allowed and predicting no change gives 0.70. A change of insulator was 0.69 eV off for electrons, against 0.64, and 0.87 for holes, against 0.92. Without silica, both were about twice as far off as predicting no change. Against internal photoemission, the conduction edges of insulators other than silica lay 0.5 eV too low on silicon, on average, and 0.5 eV too high on germanium. Barriers for holes were 0.7 eV too high on average, and Al₂O₃'s and HfO₂'s on silicon 0.9 to 2.3 eV too high. Nine of the alloy channels weren't compared, SiGe among them. The channel's gap, which the barrier for electrons subtracts, is unchecked, as are the density, the permittivity and the bonds.", "properties": {}}, "caveats": ["The potential feels no long-range field, and it sets where the ions near the interface end up, and so the interface's dipole. Melting eight pairs again in r²SCAN moved their mean barriers by up to 0.7 eV, and the standard errors leave that out.", "A stack has a gap if r²SCAN gives it over 0.3 eV at its one k-point. The others are averaged in, and the mean is unsound if they are the majority.", "By our own rule, a cell is partly crystallised if its cations' strongest Bragg peak is over half a perfect crystal's. Glassy ones have 0.15 to 0.4 of it, and some lie between.", "The hybrid's gaps of these glasses can miss those of real films by about 2 eV either way. Silica's is 9.9 eV against a measured 8.9 (Afanas'ev and Stesmans, 2000)."], "percent_of_stacks_with_a_gap": 40.0, "channel_gap_ev": 0.618, "values": {"electron_barrier_ev": null, "hole_barrier_ev": null, "insulator_gap_ev": 2.853, "density_g_cm3": 4.438, "optical_permittivity": 4.225}, "standard_errors_of_sampling": {"electron_barrier_ev": 0.099, "hole_barrier_ev": 0.102, "insulator_gap_ev": 0.039, "density_g_cm3": 0.018, "optical_permittivity": 0.036}, "standard_deviation_between_stacks_ev": 0.295, "with_the_glass_edges_from": {"r2scan": {"electron_barrier_ev": null, "hole_barrier_ev": null}, "hse06": {"electron_barrier_ev": null, "hole_barrier_ev": null}, "dielectric_dependent_pbe0_at_rest": {"electron_barrier_ev": null, "hole_barrier_ev": null}}, "partly_crystallised_but_counted_with_the_rest": {"stacks": "0 of 10", "cells_of_the_glass": "0 of 6"}, "definitions": "The barrier for holes is the channel's valence edge less the insulator's, and that for electrons is the insulator's conduction edge less the channel's. By our own rule, the glass's valence edge passes over one filled level for every 20 anions, which in oxides usually puts it 0.2 to 0.7 eV under the highest, and with nitrogen can put it further. Its conduction edge passes over up to as many empty levels that are spread over fewer than ten atoms.", "notes_on_the_results": {"why_null": "Most of this design's stacks have no gap, so charge can cross their interfaces and pin the line-up. The mean barriers are left null, as are those of each stack with no gap."}, "run_times": ["r²SCAN and HSE06 on the channel's crystal in our DFT code (8 atoms): 44 s on 16 vCPUs (Intel Xeon).", "melt, quench and vibrations of the glass with PET-MAD, 6 runs (155 atoms): 3,499 to 4,395 s each on 4 vCPUs (AMD EPYC, Intel Xeon).", "r²SCAN relaxation of the glass in our DFT code, 6 runs (155 atoms): 260 to 1,601 s each on 16 vCPUs (AMD EPYC, Intel Xeon).", "levels of the glass in our DFT code, once with HSE06 and twice with dielectric-dependent PBE0, 6 runs (155 atoms): 581 to 1,586 s each on 16 vCPUs (AMD EPYC, Intel Xeon).", "melt and quench of the insulator on the channel with PET-MAD, 10 runs (289 atoms): 755 to 1,729 s each on 16 vCPUs (AMD EPYC, Intel Xeon).", "r²SCAN relaxation of the stack in our DFT code, 10 runs (289 atoms): 362 to 996 s each on 16 vCPUs (AMD EPYC, Intel Xeon)."]}